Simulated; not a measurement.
{"formula": "Sc4Co2CuZn", "space_group": "R-3m", "property": "orbital make-up of the electronic states", "method": {"name": "r²SCAN, with Löwdin's projections of the states", "program": "our DFT code", "known_error": "In our tests on 61 crystals, our DFT code and VASP agreed within 0.05 eV on a centre and 1 point on a share nine times in ten, but another choice of orbitals often changes a share by 10 to 60% of itself, and typically moves a centre by 0.1 eV, or by 0.3 for an early metal's d and 0.7 for a metal's p."}, "notes": ["Our DFT code projects the states on free atoms' orbitals, made orthogonal by Löwdin's method, and our own script averages over energy, so counts and shares are approximate.", "A shell's centre is the mean energy of the middle 80% of its filled states, over all its element's atoms, and its marks are the means around their 10% and 90% points. Its count includes its share of the bonds, so a formally empty shell has one too.", "In our tests against measurement (in arXiv:1505.05245 and arXiv:2007.11150), r²SCAN put the d states of Zn and Cd 1.6 to 3.2 eV too high.", "Energies are from the Fermi level, and states are counted down to −12 eV, or −17 for Sc 3d and Zn 3d. A shell may have gaps between its marks, so its centre is a mean and needn't be a level. Weight in a distant band can pull a mark far out, and the centre too.", "Densities of states are of both spins, and are converged to about 5%, except beside narrow peaks and in dips. Those at the Fermi level are averaged over about 0.1 eV, so beside a steep edge they take in its tail.", "The rest of the states lies in shells that aren't named, such as most elements' outer s, or in no orbital, as between the atoms. Most metals' empty p shells aren't projected on, so their neighbours' counts and shares take in part of that weight.", "The d shell of Sc is wide enough to take in part of the neighbours' states, so its weight in the filled states and at the Fermi level can be too high.", "The remaining notes are on the crystal's structure and ground state.", "r²SCAN puts the magnetic metals Cr, Fe and Co too low in energy beside many of their compounds, so one that has been made can seem unstable, most of all where that element is among its competing phases.", "r²SCAN can give a metal moments that are too large, or that the real one lacks, and can choose the wrong order."], "structure": {"cell": {"a": 4.554, "c": 22.293}, "sites": [["Sc", "6c", 0, 0, 0.1235], ["Sc", "6c", 0, 0, 0.3736], ["Co", "6c", 0, 0, 0.249], ["Cu", "3a", 0, 0, 0], ["Zn", "3b", 0, 0, 0.5]], "relaxed_in": "r²SCAN", "starting_structure": "a calculated one from the Alexandria database"}, "values": {"filled_shells": {"Sc 3d": {"electrons_per_atom": 2.0, "centre_eV": -1.68, "lower_mark_eV": -3.9, "upper_mark_eV": -0.3}, "Co 3d": {"electrons_per_atom": 7.9, "centre_eV": -1.89, "lower_mark_eV": -3.0, "upper_mark_eV": -1.0}, "Cu 3d": {"electrons_per_atom": 9.7, "centre_eV": -3.37, "lower_mark_eV": -3.7, "upper_mark_eV": -2.6}, "Zn 3d": {"electrons_per_atom": 9.9, "centre_eV": -7.27, "lower_mark_eV": -7.3, "upper_mark_eV": -7.2}}, "states_at_the_fermi_level_per_eV_per_atom": 0.62, "mean_states_per_eV_per_atom_in_ranges_from_the_fermi_level": {"−1.5 to 0 eV": 1.02, "−0.3 to 0 eV": 0.72, "0 to 0.3 eV": 0.55, "0 to 1.5 eV": 0.67}, "shares_at_the_fermi_level_percent": {"Sc 3d": 56, "Co 3d": 12, "Cu 3d": 4, "the rest": 27}, "states_at_the_fermi_level_per_eV_per_atom_of_its_element": {"Sc 3d": 0.69, "Co 3d": 0.31, "Cu 3d": 0.19, "Zn 3d": 0.016}}, "ground_state": {"method": "r²SCAN", "program": "our DFT code", "energy_above_hull_meV_per_atom": 46, "magnetic_order": "ferromagnetic"}, "notes_on_the_results": {"notes": ["Within 1.5 eV of the Fermi level the density of states, per eV and atom and averaged over about 0.1 eV, is highest (2.11) at −1.30 eV. It stays above half of that from −1.53 to −1.02 eV, which reaches beyond those 1.5 eV. Within 1.5 eV of the Fermi level it is lowest (0.52) at +0.30 eV."]}, "run_times": {"this_property": ["Our DFT code, r²SCAN single point with density of states (8 atoms, 9×9×9 k-mesh, 17×17×17 k-mesh for the density of states, spin-polarised): 68 s on 16 vCPUs (AMD EPYC)."]}}